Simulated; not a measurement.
{"formula": "CsRbReO4", "space_group": "I-4", "property": "refractive index and optical absorption", "method": {"name": "r²SCAN+rVV10 by independent particles, moved to HSE06's gap, without excitons, local fields, phonons or spin–orbit coupling", "program": "dft", "known_error": "We have no test on magnets, and in our tests on 54 other crystals with direct gaps over 1.2 eV, it missed the refractive index measured below the gap by 3% on average."}, "notes": ["In a magnet one shift for all transitions is crude, and those within an ion's own shell, which colour many such crystals, are missing. If p, d or f levels of Re form a band edge, spin–orbit coupling mixes them, which can brighten a weak or forbidden transition, though not one that parity forbids, and can shrink the spread between polarisations.", "Spin–orbit coupling, which is left out, may change the gap and this spectrum.", "The onsets share the error of HSE06's gap. We have no test on such magnets, and in our tests on 44 magnetic insulators of 3d metals HSE06 missed the measured gap by 0.7 eV on average.", "The remaining notes are on the crystal's structure and ground state.", "r²SCAN+rVV10 can choose the wrong magnetic order, or give one to a crystal that really has none."], "caution": "Some of these results are doubtful; see the notes after them.", "values": {"refractive_index_at_long_wavelengths": 1.65, "electronic_permittivity": 2.71, "refractive_index_at_589_nm": 1.71, "refractive_index_at_589_nm_by_polarisation": {"across c": 1.76, "along c": 1.62}, "birefringence_at_long_wavelengths": 0.092, "birefringence_at_589_nm": 0.14, "abbe_number": null, "onset_of_direct_absorption_at_1_per_μm_eV": 2.26, "onset_above_band_gap_eV": 0.01, "onset_of_direct_absorption_at_10_per_μm_eV": 5.58, "direct_absorption_at_589_nm_per_μm": 0, "efficiency_of_an_ideal_solar_cell_0.5_μm_thick_by_direct_absorption_percent": 6.7}, "structure": {"cell": {"a": 6.819, "c": 8.446}, "sites": [["Cs", "2a", 0, 0, 0], ["Rb", "2b", 0, 0, 0.5], ["Re", "2c", 0, 0.5, 0.25], ["O", "8g", 0.1517, 0.3228, 0.3438]], "relaxed_in": "r²SCAN+rVV10", "starting_structure": "a calculated one from the Alexandria database"}, "ground_state": {"method": "r²SCAN+rVV10", "program": "dft", "energy_above_hull_meV_per_atom": 133, "magnetic_order": "antiferromagnetic"}, "notes_on_the_results": {"notes": ["Every transition is moved up by 0.97 eV, which makes the least direct gap 2.25 eV, as in HSE06. That is also its band gap, to within 0.02 eV.", "The transition across r²SCAN+rVV10's least direct gap is forbidden or nearly so: its Kane energy 2|p|²/m is under 0.01 eV. No transition at that point up to 3.0 eV higher has a mean Kane energy of 1 eV.", "Some polarisation reaches 1 per μm at 2.25 eV, but from 2.43 to 2.85 eV none does, and only at 3.30 eV do they all. By axis, it is first reached at 2.25 eV across c and 3.28 eV along c. In between, the strongest absorption falls back to 0.00 per μm, at 3.12 eV.", "Up to 9 eV, the mean ε₂, smoothed by 0.1 eV, has 5 peaks, of which the lowest in energy and the most prominent are 0.49 at 3.4 eV, 3.5 at 6.2 eV, 2.7 at 7.0 eV and 5.6 at 8.8 eV.", "The mean index doesn't rise from 656 nm to 486, where it is 1.69 and 1.67, so it has no Abbe number.", "Sunlight (AM1.5G) offers 9.9 mA/cm² above the band gap of 2.24 eV, of which a film 500 nm thick on a mirror, with no reflection at its front, absorbs 3.8. With only the radiative loss of a perfect absorber with that gap, a film's efficiency would be 6.7%.", "The order of its spins splits polarisations that the given structure makes alike, so the spread of the onsets is unsure, and the birefringence may owe something to that order.", "A weaker band lies below the main absorption, and the onset at 1 per μm may be either's.", "The remaining notes are on the crystal's structure and ground state.", "Where a spin is spread over several atoms, as here, the gap in r²SCAN+rVV10 was typically about half of HSE06's in our tests."]}, "run_times": {"this_property": ["HSE06 single point with band energies (14 atoms, 30 k-points, bands at 4 k-points, spin-polarised): 27 s on 16 vCPUs (AMD EPYC).", "r²SCAN+rVV10 single point with independent-particle optics (14 atoms, 96 k-points, 24-point k-mesh for the optics, 137 bands, k·p interpolation between the k-points, spin-polarised): 27 s on 16 vCPUs (AMD EPYC).", "r²SCAN+rVV10 single point with independent-particle optics (14 atoms, 96 k-points, 1 k-point for the optics, 32 empty bands, spin-polarised): 33 s on 16 vCPUs (AMD EPYC).", "Together these used 23 vCPU-minutes."]}}